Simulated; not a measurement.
{"formula": "C11H14N4", "space_group": "P-1", "property": "effective masses", "method": {"name": "r²SCAN+rVV10 without spin–orbit coupling or phonons, as the bare bands' conductivity masses, averaged over each edge's carriers at 300 K", "program": "The DFT code and BoltzTraP2 26.3.1"}, "notes": ["A carrier's mass is the harmonic mean over directions.", "The distance to the next band is the least at one k-point, among the states within 0.1 eV of the edge.", "A density-of-states mass gives the effective density of states at 300 K, and can lie under the conductivity mass where a band isn't parabolic.", "Coordinates of k are in the reciprocal axes of the conventional cell.", "The remaining notes are on the crystal's structure and ground state.", "In a crystal of molecules, the gap in r²SCAN+rVV10 was typically 35 to 45% narrower than by G₀W₀ in our tests."], "values": {"electron_mass_mₑ": 18, "electron_masses_by_direction_mₑ": {"at 6° from the normal to the bc plane": 13, "at 7° from [01−1]": 20, "at 2° from [011]": 24}, "electron_density_of_states_mass_mₑ": 10, "effective_density_of_conduction_states_at_300_K_per_cm3": 8.4e+20, "conduction_bottom_at": "zone-boundary point k = (0.5, 0, −0.5)", "distance_to_the_next_conduction_band_eV": 0.1, "hole_mass_mₑ": 7.9, "hole_masses_by_direction_mₑ": {"at 10° from [110]": 3.3, "at 10° from [1−10]": 20, "at 9° from the normal to the ab plane": 34}, "hole_density_of_states_mass_mₑ": 8.5, "effective_density_of_valence_states_at_300_K_per_cm3": 6.2e+20, "valence_top_at": "zone-boundary point k = (0.5, 0.5, 0.5)", "distance_to_the_next_valence_band_eV": 0.01}, "structure": {"cell": {"a": 8.276, "b": 8.406, "c": 8.938, "alpha": 71.22, "beta": 89.4, "gamma": 58.14}, "sites": [["C", "2i", -0.0108, 0.1915, 0.1619], ["C", "2i", 0.198, 0.6745, 0.3862], ["C", "2i", 0.207, 0.9158, 0.4307], ["C", "2i", 0.2196, 0.483, 0.3994], ["C", "2i", 0.2082, 0.2339, 0.9913], ["C", "2i", 0.243, 0.0427, 0.4893], ["C", "2i", 0.2733, 0.7137, 0.5003], ["C", "2i", 0.2855, 0.2216, 0.8508], ["C", "2i", 0.4156, 0.3051, 0.0737], ["C", "2i", 0.4345, 0.2498, 0.8276], ["C", "2i", 0.4979, 0.7055, 0.0591], ["H", "2i", -0.0045, 0.2893, 0.2139], ["H", "2i", 0.017, 0.1684, 0.9335], ["H", "2i", 0.1085, 0.1652, 0.5044], ["H", "2i", 0.1609, 0.763, 0.8636], ["H", "2i", 0.1519, 0.4395, 0.4958], ["H", "2i", 0.1544, 0.4961, 0.287], ["H", "2i", 0.2299, 0.1847, 0.767], ["H", "2i", 0.3045, 0.1106, 0.4029], ["H", "2i", 0.3428, 0.9519, 0.6056], ["H", "2i", 0.3725, 0.3589, 0.4306], ["H", "2i", 0.3635, 0.609, 0.6178], ["H", "2i", 0.3801, 0.6837, 0.0738], ["H", "2i", 0.4629, 0.34, 0.1649], ["H", "2i", 0.5, 0.2366, 0.7228], ["N", "2i", 0.0606, 0.2058, 0.0158], ["N", "2i", 0.0909, 0.8419, 0.2552], ["N", "2i", 0.0977, 0.9868, 0.2844], ["N", "2i", 0.2736, 0.2739, 0.1015]], "relaxed_in": "r²SCAN+rVV10", "starting_structure": "a measured one from the Crystallography Open Database"}, "ground_state": {"method": "r²SCAN+rVV10", "program": "dft", "energy_above_hull_meV_per_atom": 170, "magnetic_order": "none"}, "notes_on_the_results": {"notes": ["The remaining notes are on the crystal's structure and ground state.", "Its volume ends 9% smaller than in the measured structure from which it began. The calculation leaves out thermal and zero-point expansion."], "on_the_method": {"known_error": "We have no test on crystals of molecules or on bands as narrow as its electrons' and holes', whose masses depend strongly on the functional, and whose real carriers often hop as small polarons."}}, "run_times": {"this_property": ["r²SCAN+rVV10 single point with band energies, 4 runs (58 atoms, 3×3×3 k-mesh): from 25 s (bands at 61 k-points) to 60 s (bands at 320 k-points) on 16 vCPUs (Intel Xeon), summing to 3.3 min.", "BoltzTraP2, band interpolation and Boltzmann transport (58 atoms, 4 bands, 327 irreducible k-points): 3 s on 4 vCPUs (AMD EPYC).", "Together these used 52 vCPU-minutes."]}}